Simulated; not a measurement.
{"formula": "KAuTe", "space_group": "P6_3/mmc", "property": "Mössbauer parameters", "of": {"nucleus": "197Au"}, "method": {"name": "r²SCAN+rVV10", "program": "dft", "known_error": "Those of linear gold(I) were 11 to 38% too small, and those of square-planar gold(III) up to 1.9 mm/s off, most of all where the measured one is near zero."}, "notes": ["Spin–orbit coupling is left out, which can move the gradients at and beside Au and Te. In our tests it moved some heavy elements' by next to nothing, and Bi's in Bi₂Se₃ by over half."], "caution": "The crystal's structure or ground state is in some doubt; see the notes after the results.", "values": {"sites": {"Au": {"isomer_shift_mm_per_s": null, "quadrupole_splitting_mm_per_s": 4.09, "Vzz_1e21_V_per_m2": 38.6, "asymmetry": 0, "Vzz_axis": "along c"}}}, "structure": {"cell": {"a": 4.696, "c": 9.538}, "sites": [["K", "2a", 0, 0, 0], ["Au", "2c", "1/3", "2/3", 0.25], ["Te", "2d", "1/3", "2/3", 0.75]], "relaxed_in": "r²SCAN+rVV10", "starting_structure": "a measured one from the Crystallography Open Database"}, "ground_state": {"method": "r²SCAN+rVV10", "program": "dft", "energy_above_hull_meV_per_atom": 0, "magnetic_order": "none"}, "notes_on_the_results": {"notes": ["The parameters are for atoms at rest. Velocities are for the γ ray of 77.3 keV. The splitting has the sign of eQVzz, for the ground level's tabulated quadrupole moment Q of +547 mb (Stone, IAEA, INDC(NDS)-0833, 2021).", "At Au the isomer shift comes out as +1.56 mm/s.", "By Löwdin's projections in the DFT code, Au's d orbitals hold 9.81 electrons, and dxy + dx²−y² − (dxz + dyz)/2 − dz² is −0.04, with z along the axis of Vzz. These counts move charge from anions to cations, so they compare only between sites with like neighbours, and to about 0.03 electron. A positive imbalance makes Vzz more positive, but uneven p orbitals, which aren't counted, often outweigh it.", "The isomer shift is against a source in Pt, from the density at the nucleus by a straight line that is fitted to the measured shifts of 12 sites. It misses those by nearly a fifth of their range, so the shift isn't given as a value.", "The remaining notes are on the crystal's structure and ground state.", "The ground state's bands, in r²SCAN+rVV10, touch or overlap only slightly, and that functional can close a real gap."]}, "run_times": {"this_property": ["r²SCAN+rVV10 single point with electric field gradients (6 atoms, 2,700 k-points): 45 s on 4 vCPUs (Intel Xeon).", "r²SCAN+rVV10 single point with electric field gradients on a coarser k-mesh as a check (6 atoms, 1,372 k-points): 24 s on 4 vCPUs (Intel Xeon).", "r²SCAN+rVV10 single point (6 atoms, 726 k-points): 20 s on 4 vCPUs (AMD EPYC).", "Together these used 5.9 vCPU-minutes."]}}